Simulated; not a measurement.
{"material": "amorphous AlN on Si", "family": "amorphous insulators on silicon, germanium and other cubic channels", "design": {"channel": "Si", "host": "Al", "guest": null, "share": 0.2, "nitrogen": 1}, "what": "one periodic stack of amorphous AlN and Si(001), with two interfaces", "formula": "Al83N93OSi88", "method": "A stack is periodic, with two abrupt interfaces on Si(001), and has no native oxide, interlayer, hydrogen or fixed charge. The insulator has just enough extra anions to take the electrons of the faces' cut bonds. The insulator was melted and quenched between the faces by the learned potential PET-MAD, with every mass set to 25 u, under restraints that keep the channel whole, its back bonds free of anions, the anions apart and the film unpolarised. Then r²SCAN relaxed it for up to about eight steps at one k-point, with the channel's inner planes held, and lined up the two sides by the potentials at their atoms. The insulator's edges are medians over 6 cells of the glass alone, which PET-MAD quenched and r²SCAN relaxed. They are from PBE0 with 1/ε∞ of exact exchange, in one snapshot of PET-MAD's zero-point and 300 K vibrations. The channel's edges are HSE06's at r²SCAN's lattice, with the valence edge raised as spin–orbit coupling raises r²SCAN's. The code is our DFT code, but for the channel's lattice and spin–orbit shift and the glass's ε∞, which are VASP's.", "check_against_measurements": {"summary": "This method failed its check, against internal photoemission from one group on 12 channels and photoemission from seven groups on silicon. Between channels, a change in the insulator's conduction edge over the channel's valence edge was 0.68 eV off (root mean square), where 0.5 was allowed and predicting no change gives 0.70. A change of insulator was 0.69 eV off for electrons, against 0.64, and 0.87 for holes, against 0.92. Without silica, both were about twice as far off as predicting no change. Against internal photoemission, the conduction edges of insulators other than silica lay 0.5 eV too low on silicon, on average, and 0.5 eV too high on germanium. Barriers for holes were 0.7 eV too high on average, and Al₂O₃'s and HfO₂'s on silicon 0.9 to 2.3 eV too high. Nine of the alloy channels weren't compared, SiGe among them. The channel's gap, which the barrier for electrons subtracts, is unchecked, as are the density, the permittivity and the bonds.", "properties": {}}, "caveats": ["The potential feels no long-range field, and it sets where the ions near the interface end up, and so the interface's dipole. Melting eight pairs again in r²SCAN moved their mean barriers by up to 0.7 eV, and the standard errors leave that out.", "A stack has a gap if r²SCAN gives it over 0.3 eV at its one k-point. The others are averaged in, and the mean is unsound if they are the majority.", "By our own rule, a cell is partly crystallised if its cations' strongest Bragg peak is over half a perfect crystal's. Glassy ones have 0.15 to 0.4 of it, and some lie between.", "The hybrid's gaps of these glasses can miss those of real films by about 2 eV either way. Silica's is 9.9 eV against a measured 8.9 (Afanas'ev and Stesmans, 2000)."], "why_null": "On silicon, melts by this potential put the conduction edges of Al₂O₃, AlN and ZrO₂ 0.9 to 1.7 eV below those from internal photoemission, so such melts' barriers are left null where the cations are mostly Al or mostly Zr.", "against_photoemission": "In this design's mean, the insulator's conduction edge over the channel's valence edge is 1.86 eV below one group's measured value, and the barrier for holes is 0.30 eV below what follows from that group's gap of the insulator.", "this_stack": {"electron_barrier_ev": null, "hole_barrier_ev": null, "r2scan_gap_at_one_k_point_ev": 0.85}, "mean_of_all_stacks": {"electron_barrier_ev": null, "hole_barrier_ev": null, "percent_with_a_gap": 50.0}, "partly_crystallised": false, "strongest_bragg_peak_of_the_cations": 0.189, "mean_atom_of_the_channel_faces": {"bonds_to_insulator_anions": 1.938, "bonds_to_insulator_cations": 0.562, "bonds_along_the_face": 0.125, "share_with_under_four_bonds": 0.0}, "largest_force_left_ev_angstrom": 0.044, "quench_ps": 14.1, "structure_from_learned_potential": {"lattice_angstrom": [[10.88, 0.0, 0.0], [0.0, 10.88, 0.0], [0.0, 0.0, 33.248]], "sites_fractional": [["Si", 0.0161, 0.9598, 0.4115], ["Si", 0.3194, 0.315, 0.4146], ["Si", 0.9623, 0.5305, 0.4273], ["Si", 0.2097, 0.6932, 0.4131], ["Si", 0.5032, 0.0312, 0.4087], ["Si", 0.7302, 0.2216, 0.4114], ["Si", 0.4837, 0.4712, 0.4068], ["Si", 0.772, 0.7883, 0.4122], ["Si", 0.1329, 0.3824, 0.3738], ["Si", 0.3666, 0.141, 0.3689], ["Si", 0.1336, 0.8522, 0.3659], ["Si", 0.3647, 0.6082, 0.3675], ["Si", 0.6329, 0.3694, 0.3681], ["Si", 0.8887, 0.1173, 0.3733], ["Si", 0.6248, 0.8881, 0.3686], ["Si", 0.8708, 0.6273, 0.37], ["Si", 0.0061, 0.2514, 0.3315], ["Si", 0.249, 0.0008, 0.3288], ["Si", 0.996, 0.744, 0.3264], ["Si", 0.2436, 0.4924, 0.3256], ["Si", 0.501, 0.2512, 0.327], ["Si", 0.7571, 0.004, 0.3279], ["Si", 0.4978, 0.7494, 0.3302], ["Si", 0.7501, 0.5018, 0.3281], ["Si", 0.125, 0.125, 0.2863], ["Si", 0.375, 0.375, 0.2863], ["Si", 0.125, 0.625, 0.2863], ["Si", 0.375, 0.875, 0.2863], ["Si", 0.625, 0.125, 0.2863], ["Si", 0.875, 0.375, 0.2863], ["Si", 0.625, 0.625, 0.2863], ["Si", 0.875, 0.875, 0.2863], ["Si", 0.0, 0.0, 0.2454], ["Si", 0.25, 0.25, 0.2454], ["Si", 0.0, 0.5, 0.2454], ["Si", 0.25, 0.75, 0.2454], ["Si", 0.5, 0.0, 0.2454], ["Si", 0.75, 0.25, 0.2454], ["Si", 0.5, 0.5, 0.2454], ["Si", 0.75, 0.75, 0.2454], ["Si", 0.125, 0.375, 0.2045], ["Si", 0.375, 0.125, 0.2045], ["Si", 0.125, 0.875, 0.2045], ["Si", 0.375, 0.625, 0.2045], ["Si", 0.625, 0.375, 0.2045], ["Si", 0.875, 0.125, 0.2045], ["Si", 0.625, 0.875, 0.2045], ["Si", 0.875, 0.625, 0.2045], ["Si", 0.0, 0.25, 0.1636], ["Si", 0.25, 0.0, 0.1636], ["Si", 0.0, 0.75, 0.1636], ["Si", 0.25, 0.5, 0.1636], ["Si", 0.5, 0.25, 0.1636], ["Si", 0.75, 0.0, 0.1636], ["Si", 0.5, 0.75, 0.1636], ["Si", 0.75, 0.5, 0.1636], ["Si", 0.125, 0.125, 0.1227], ["Si", 0.375, 0.375, 0.1227], ["Si", 0.125, 0.625, 0.1227], ["Si", 0.375, 0.875, 0.1227], ["Si", 0.625, 0.125, 0.1227], ["Si", 0.875, 0.375, 0.1227], ["Si", 0.625, 0.625, 0.1227], ["Si", 0.875, 0.875, 0.1227], ["Si", 0.9963, 0.0054, 0.0801], ["Si", 0.2522, 0.2425, 0.0782], ["Si", 0.0022, 0.5002, 0.081], ["Si", 0.2495, 0.7529, 0.0778], ["Si", 0.5045, 0.9912, 0.0797], ["Si", 0.7479, 0.2492, 0.084], ["Si", 0.4877, 0.5118, 0.0823], ["Si", 0.7515, 0.7483, 0.0832], ["Si", 0.1156, 0.3693, 0.0379], ["Si", 0.386, 0.1112, 0.0358], ["Si", 0.1213, 0.883, 0.0379], ["Si", 0.3797, 0.6339, 0.0329], ["Si", 0.6221, 0.3836, 0.0494], ["Si", 0.8601, 0.1275, 0.0397], ["Si", 0.6278, 0.8578, 0.0389], ["Si", 0.8754, 0.6292, 0.042], ["Si", 0.9407, 0.2864, 0.9978], ["Si", 0.2393, 0.0067, 0.9917], ["Si", 0.9708, 0.7754, 0.9991], ["Si", 0.2692, 0.4743, 0.9996], ["Si", 0.5048, 0.2738, 0.004], ["Si", 0.7531, 0.9784, 0.9979], ["Si", 0.5529, 0.7111, 0.9877], ["Si", 0.7395, 0.5027, 0.0064], ["N", 0.2946, 0.1966, 0.5584], ["N", 0.8666, 0.357, 0.5349], ["N", 0.029, 0.2829, 0.7858], ["N", 0.4795, 0.7687, 0.5897], ["Al", 0.552, 0.7396, 0.8269], ["N", 0.6264, 0.7076, 0.7283], ["Al", 0.5644, 0.2108, 0.5738], ["Al", 0.4845, 0.9282, 0.6125], ["Al", 0.7396, 0.4496, 0.5574], ["N", 0.1184, 0.5163, 0.7992], ["Al", 0.3205, 0.1612, 0.6162], ["Al", 0.7317, 0.797, 0.7632], ["Al", 0.0508, 0.1086, 0.9352], ["Al", 0.1012, 0.7742, 0.5546], ["Al", 0.6433, 0.1677, 0.4803], ["Al", 0.9854, 0.4359, 0.5732], ["N", 0.3334, 0.6661, 0.7438], ["N", 0.0236, 0.7263, 0.9514], ["Al", 0.0914, 0.0284, 0.8625], ["N", 0.4419, 0.9582, 0.4489], ["N", 0.0916, 0.5591, 0.7087], ["Al", 0.156, 0.82, 0.9252], ["Al", 0.3421, 0.0272, 0.9124], ["N", 0.001, 0.6799, 0.5184], ["O", 0.5309, 0.4049, 0.6698], ["N", 0.2957, 0.2916, 0.4652], ["Al", 0.8138, 0.9025, 0.4854], ["Al", 0.4964, 0.612, 0.7537], ["N", 0.9493, 0.7024, 0.6648], ["Al", 0.9678, 0.3125, 0.8993], ["N", 0.8036, 0.4211, 0.817], ["Al", 0.2862, 0.2494, 0.7053], ["Al", 0.9481, 0.4494, 0.7878], ["Al", 0.5649, 0.8785, 0.7082], ["Al", 0.6367, 0.0403, 0.7859], ["Al", 0.8665, 0.3718, 0.4801], ["Al", 0.8831, 0.1601, 0.6866], ["N", 0.0431, 0.867, 0.5994], ["N", 0.6835, 0.0037, 0.4959], ["N", 0.1342, 0.8985, 0.6833], ["N", 0.297, 0.3848, 0.7421], ["Al", 0.603, 0.7231, 0.5508], ["Al", 0.4153, 0.9811, 0.8406], ["Al", 0.5639, 0.1166, 0.9315], ["N", 0.2625, 0.7228, 0.6502], ["Al", 0.3672, 0.6592, 0.611], ["Al", 0.2502, 0.2719, 0.9585], ["N", 0.7581, 0.1193, 0.8169], ["N", 0.2598, 0.9224, 0.5224], ["N", 0.7909, 0.3173, 0.8905], ["Al", 0.8663, 0.5885, 0.6359], ["Al", 0.8081, 0.9685, 0.8441], ["N", 0.5066, 0.0077, 0.8922], ["Al", 0.5515, 0.1422, 0.6692], ["Al", 0.6845, 0.5962, 0.471], ["N", 0.3798, 0.3607, 0.9841], ["N", 0.7992, 0.0608, 0.5836], ["N", 0.6865, 0.587, 0.5279], ["N", 0.2137, 0.1238, 0.735], ["N", 0.7824, 0.8781, 0.8915], ["N", 0.8985, 0.8695, 0.4344], ["N", 0.6643, 0.0154, 0.9574], ["Al", 0.2201, 0.5138, 0.5776], ["Al", 0.1185, 0.619, 0.6571], ["Al", 0.7166, 0.5477, 0.7175], ["N", 0.5227, 0.5803, 0.8113], ["Al", 0.7303, 0.2752, 0.8406], ["Al", 0.094, 0.3289, 0.6405], ["Al", 0.3195, 0.8091, 0.7775], ["N", 0.7157, 0.6089, 0.8799], ["N", 0.525, 0.0251, 0.5674], ["N", 0.7227, 0.1918, 0.668], ["N", 0.0914, 0.4946, 0.6198], ["N", 0.7008, 0.8268, 0.8177], ["Al", 0.3824, 0.2593, 0.5115], ["Al", 0.2142, 0.543, 0.7468], ["N", 0.5835, 0.9679, 0.6571], ["N", 0.6015, 0.1399, 0.4251], ["Al", 0.6873, 0.3517, 0.6477], ["N", 0.1588, 0.8606, 0.7715], ["Al", 0.1327, 0.297, 0.4771], ["Al", 0.2804, 0.7904, 0.7023], ["Al", 0.9844, 0.8649, 0.6546], ["N", 0.3158, 0.3257, 0.8327], ["Al", 0.9052, 0.9267, 0.5686], ["Al", 0.2502, 0.2155, 0.8712], ["N", 0.4801, 0.2151, 0.6228], ["N", 0.5322, 0.5475, 0.4489], ["Al", 0.6038, 0.608, 0.9203], ["N", 0.012, 0.2664, 0.5953], ["Al", 0.7412, 0.0352, 0.6386], ["N", 0.6997, 0.7712, 0.459], ["N", 0.2555, 0.279, 0.6512], ["N", 0.9579, 0.7167, 0.8357], ["N", 0.5424, 0.7582, 0.9379], ["N", 0.5895, 0.2702, 0.9538], ["N", 0.9486, 0.0857, 0.7389], ["Al", 0.625, 0.8949, 0.9189], ["N", 0.7767, 0.2521, 0.4585], ["N", 0.8734, 0.9862, 0.6687], ["Al", 0.802, 0.7362, 0.8573], ["N", 0.8283, 0.5256, 0.4546], ["N", 0.5707, 0.3334, 0.83], ["Al", 0.2015, 0.8827, 0.6312], ["N", 0.9716, 0.9909, 0.8243], ["Al", 0.2912, 0.9006, 0.4646], ["N", 0.3703, 0.4948, 0.6017], ["N", 0.7575, 0.8207, 0.5546], ["Al", 0.6466, 0.4599, 0.7982], ["N", 0.2662, 0.0425, 0.861], ["N", 0.6848, 0.9567, 0.7415], ["N", 0.4157, 0.8271, 0.8218], ["N", 0.1653, 0.1383, 0.9743], ["N", 0.0018, 0.2892, 0.6891], ["N", 0.6366, 0.576, 0.9753], ["Al", 0.436, 0.6657, 0.4684], ["N", 0.0787, 0.1745, 0.5074], ["Al", 0.0209, 0.7893, 0.4713], ["Al", 0.448, 0.2371, 0.8132], ["N", 0.1859, 0.6676, 0.8925], ["Al", 0.9448, 0.4468, 0.7015], ["N", 0.4923, 0.765, 0.5087], ["Al", 0.3821, 0.0645, 0.7434], ["N", 0.1239, 0.9421, 0.4517], ["N", 0.0468, 0.952, 0.9107], ["Al", 0.0692, 0.5763, 0.9282], ["Al", 0.8392, 0.6682, 0.5428], ["Al", 0.1248, 0.9756, 0.7321], ["Al", 0.41, 0.3715, 0.634], ["Al", 0.4562, 0.3541, 0.9314], ["Al", 0.1275, 0.2477, 0.5531], ["N", 0.8674, 0.8828, 0.9807], ["Al", 0.6781, 0.9819, 0.5506], ["Al", 0.9107, 0.8649, 0.9278], ["N", 0.1347, 0.4294, 0.5372], ["N", 0.4545, 0.4987, 0.901], ["N", 0.9321, 0.222, 0.9492], ["Al", 0.1918, 0.3601, 0.7947], ["N", 0.8593, 0.5557, 0.584], ["N", 0.9001, 0.8107, 0.7499], ["Al", 0.4557, 0.4562, 0.8456], ["N", 0.0844, 0.1981, 0.884], ["N", 0.2415, 0.6827, 0.5638], ["N", 0.8289, 0.3952, 0.9833], ["N", 0.3987, 0.902, 0.7263], ["Al", 0.0976, 0.0148, 0.502], ["N", 0.7901, 0.4779, 0.6696], ["Al", 0.9288, 0.1311, 0.7942], ["N", 0.2787, 0.9195, 0.9498], ["Al", 0.0652, 0.2132, 0.7365], ["Al", 0.57, 0.8854, 0.4765], ["N", 0.0769, 0.6444, 0.4409], ["N", 0.2033, 0.477, 0.9501], ["N", 0.5937, 0.4617, 0.7452], ["N", 0.9642, 0.919, 0.5157], ["N", 0.872, 0.5344, 0.7437], ["Al", 0.008, 0.8339, 0.7975], ["N", 0.2964, 0.7348, 0.4533], ["N", 0.0279, 0.414, 0.4593], ["N", 0.5434, 0.2421, 0.5189], ["Al", 0.8498, 0.9549, 0.7237], ["Al", 0.9614, 0.6734, 0.7224], ["Al", 0.3496, 0.0317, 0.5552], ["N", 0.4711, 0.0818, 0.7952], ["Al", 0.3028, 0.5668, 0.9131], ["Al", 0.8486, 0.2319, 0.5751], ["Al", 0.484, 0.3621, 0.721], ["N", 0.6963, 0.3209, 0.5923], ["N", 0.4541, 0.193, 0.7126], ["N", 0.3544, 0.2193, 0.9166], ["Al", 0.8207, 0.4813, 0.8709], ["N", 0.9895, 0.485, 0.888], ["Al", 0.7649, 0.2914, 0.9444], ["Al", 0.0771, 0.5396, 0.4965], ["N", 0.3167, 0.9886, 0.6114], ["Al", 0.0755, 0.6025, 0.8482], ["Al", 0.3596, 0.7857, 0.5431]]}, "structure_after_r2scan": {"lattice_angstrom": [[10.88, 0.0, 0.0], [0.0, 10.88, 0.0], [0.0, 0.0, 33.248]], "sites_fractional": [["Si", 0.0089, 0.9658, 0.4115], ["Si", 0.3275, 0.3256, 0.4179], ["Si", 0.9487, 0.5453, 0.4301], ["Si", 0.203, 0.7011, 0.4143], ["Si", 0.4931, 0.043, 0.4092], ["Si", 0.7249, 0.2275, 0.4117], ["Si", 0.4854, 0.4815, 0.4081], ["Si", 0.7621, 0.7968, 0.4133], ["Si", 0.1706, 0.3343, 0.3677], ["Si", 0.3534, 0.1541, 0.3653], ["Si", 0.1285, 0.8563, 0.3673], ["Si", 0.359, 0.6118, 0.3697], ["Si", 0.6312, 0.3747, 0.369], ["Si", 0.8817, 0.1194, 0.3747], ["Si", 0.6147, 0.8944, 0.3689], ["Si", 0.8649, 0.6314, 0.3706], ["Si", 0.0013, 0.244, 0.3309], ["Si", 0.2463, 0.9978, 0.328], ["Si", 0.9957, 0.7445, 0.3268], ["Si", 0.2477, 0.4921, 0.3259], ["Si", 0.5032, 0.2552, 0.3264], ["Si", 0.7548, 0.0028, 0.3281], ["Si", 0.4948, 0.7491, 0.3304], ["Si", 0.7493, 0.5022, 0.3279], ["Si", 0.125, 0.125, 0.2863], ["Si", 0.375, 0.375, 0.2863], ["Si", 0.125, 0.625, 0.2863], ["Si", 0.375, 0.875, 0.2863], ["Si", 0.625, 0.125, 0.2863], ["Si", 0.875, 0.375, 0.2863], ["Si", 0.625, 0.625, 0.2863], ["Si", 0.875, 0.875, 0.2863], ["Si", 0.0, 0.0, 0.2454], ["Si", 0.25, 0.25, 0.2454], ["Si", 0.0, 0.5, 0.2454], ["Si", 0.25, 0.75, 0.2454], ["Si", 0.5, 0.0, 0.2454], ["Si", 0.75, 0.25, 0.2454], ["Si", 0.5, 0.5, 0.2454], ["Si", 0.75, 0.75, 0.2454], ["Si", 0.125, 0.375, 0.2045], ["Si", 0.375, 0.125, 0.2045], ["Si", 0.125, 0.875, 0.2045], ["Si", 0.375, 0.625, 0.2045], ["Si", 0.625, 0.375, 0.2045], ["Si", 0.875, 0.125, 0.2045], ["Si", 0.625, 0.875, 0.2045], ["Si", 0.875, 0.625, 0.2045], ["Si", 0.0, 0.25, 0.1636], ["Si", 0.25, 0.0, 0.1636], ["Si", 0.0, 0.75, 0.1636], ["Si", 0.25, 0.5, 0.1636], ["Si", 0.5, 0.25, 0.1636], ["Si", 0.75, 0.0, 0.1636], ["Si", 0.5, 0.75, 0.1636], ["Si", 0.75, 0.5, 0.1636], ["Si", 0.125, 0.125, 0.1227], ["Si", 0.375, 0.375, 0.1227], ["Si", 0.125, 0.625, 0.1227], ["Si", 0.375, 0.875, 0.1227], ["Si", 0.625, 0.125, 0.1227], ["Si", 0.875, 0.375, 0.1227], ["Si", 0.625, 0.625, 0.1227], ["Si", 0.875, 0.875, 0.1227], ["Si", 0.996, 0.0059, 0.0801], ["Si", 0.2503, 0.2461, 0.078], ["Si", 0.0017, 0.5023, 0.0808], ["Si", 0.251, 0.7512, 0.0789], ["Si", 0.5053, 0.9918, 0.0799], ["Si", 0.7493, 0.2488, 0.0844], ["Si", 0.4886, 0.512, 0.0835], ["Si", 0.7503, 0.7507, 0.083], ["Si", 0.1168, 0.3747, 0.0367], ["Si", 0.3893, 0.1157, 0.0358], ["Si", 0.1218, 0.8783, 0.0391], ["Si", 0.3823, 0.6336, 0.0348], ["Si", 0.628, 0.3898, 0.0512], ["Si", 0.8621, 0.1315, 0.0392], ["Si", 0.6278, 0.8628, 0.0386], ["Si", 0.8778, 0.6352, 0.0417], ["Si", 0.9422, 0.2927, 0.9986], ["Si", 0.2388, 0.9941, 0.9927], ["Si", 0.9681, 0.7836, 0.9981], ["Si", 0.269, 0.4844, 0.9998], ["Si", 0.5139, 0.2872, 0.0044], ["Si", 0.7491, 0.988, 0.9981], ["Si", 0.5501, 0.7155, 0.9892], ["Si", 0.7415, 0.5093, 0.0075], ["N", 0.2849, 0.2099, 0.5592], ["N", 0.8568, 0.3676, 0.5359], ["N", 0.0276, 0.2952, 0.7871], ["N", 0.4701, 0.7824, 0.591], ["Al", 0.5535, 0.7526, 0.8282], ["N", 0.6235, 0.7209, 0.7295], ["Al", 0.5574, 0.2226, 0.5748], ["Al", 0.4758, 0.9418, 0.6136], ["Al", 0.7318, 0.4628, 0.5587], ["N", 0.119, 0.5275, 0.8003], ["Al", 0.3111, 0.1761, 0.6168], ["Al", 0.7289, 0.8095, 0.7646], ["Al", 0.0531, 0.117, 0.936], ["Al", 0.0934, 0.7912, 0.5551], ["Al", 0.6346, 0.1789, 0.4808], ["Al", 0.9749, 0.4472, 0.5728], ["N", 0.3317, 0.6784, 0.7445], ["N", 0.0172, 0.7396, 0.9495], ["Al", 0.0915, 0.041, 0.8629], ["N", 0.4315, 0.9695, 0.4495], ["N", 0.0897, 0.571, 0.711], ["Al", 0.1508, 0.8294, 0.9236], ["Al", 0.345, 0.0183, 0.912], ["N", 0.9944, 0.6938, 0.5195], ["O", 0.5252, 0.419, 0.6708], ["N", 0.2904, 0.3014, 0.4668], ["Al", 0.8059, 0.9182, 0.4843], ["Al", 0.4946, 0.625, 0.7554], ["N", 0.9478, 0.7143, 0.6665], ["Al", 0.9743, 0.3234, 0.901], ["N", 0.8037, 0.434, 0.8183], ["Al", 0.2826, 0.2638, 0.7065], ["Al", 0.9476, 0.4635, 0.7892], ["Al", 0.5609, 0.8924, 0.7094], ["Al", 0.6346, 0.0621, 0.7852], ["Al", 0.8582, 0.3807, 0.481], ["Al", 0.8769, 0.1718, 0.6876], ["N", 0.0343, 0.8822, 0.6004], ["N", 0.6741, 0.015, 0.4971], ["N", 0.1271, 0.9133, 0.6841], ["N", 0.2993, 0.3962, 0.7448], ["Al", 0.5941, 0.7373, 0.5526], ["Al", 0.4177, 0.9933, 0.8404], ["Al", 0.5524, 0.129, 0.9318], ["N", 0.2557, 0.7379, 0.6518], ["Al", 0.3565, 0.6744, 0.6118], ["Al", 0.2915, 0.2259, 0.9727], ["N", 0.7568, 0.1326, 0.8172], ["N", 0.2488, 0.9341, 0.5238], ["N", 0.7967, 0.3269, 0.8913], ["Al", 0.8787, 0.5926, 0.636], ["Al", 0.8047, 0.978, 0.8447], ["N", 0.5088, 0.0112, 0.8914], ["Al", 0.5443, 0.1571, 0.6694], ["Al", 0.677, 0.6091, 0.474], ["N", 0.3806, 0.3692, 0.9853], ["N", 0.7897, 0.0748, 0.5848], ["N", 0.6762, 0.6012, 0.5307], ["N", 0.2096, 0.1376, 0.7359], ["N", 0.7814, 0.889, 0.8923], ["N", 0.8901, 0.8775, 0.4347], ["N", 0.657, 0.0277, 0.958], ["Al", 0.206, 0.5312, 0.5801], ["Al", 0.1145, 0.6339, 0.6599], ["Al", 0.7143, 0.5613, 0.718], ["N", 0.5231, 0.593, 0.813], ["Al", 0.7312, 0.289, 0.842], ["Al", 0.0855, 0.3407, 0.6412], ["Al", 0.3186, 0.823, 0.7773], ["N", 0.7221, 0.6177, 0.8821], ["N", 0.516, 0.0384, 0.5687], ["N", 0.7166, 0.2054, 0.6693], ["N", 0.0745, 0.5093, 0.6234], ["N", 0.7036, 0.8335, 0.8191], ["Al", 0.3745, 0.271, 0.5135], ["Al", 0.2131, 0.5542, 0.7488], ["N", 0.5764, 0.9824, 0.6582], ["N", 0.5944, 0.1477, 0.4256], ["Al", 0.6842, 0.3664, 0.6488], ["N", 0.1569, 0.8739, 0.772], ["Al", 0.1226, 0.2977, 0.4697], ["Al", 0.2749, 0.8049, 0.7032], ["Al", 0.9772, 0.8775, 0.6555], ["N", 0.3144, 0.3351, 0.8368], ["Al", 0.894, 0.9393, 0.5697], ["Al", 0.2561, 0.2206, 0.876], ["N", 0.4712, 0.2293, 0.6234], ["N", 0.5273, 0.5579, 0.4512], ["Al", 0.6085, 0.615, 0.9219], ["N", 0.0053, 0.2796, 0.5952], ["Al", 0.734, 0.048, 0.6396], ["N", 0.6909, 0.7837, 0.4605], ["N", 0.2483, 0.2937, 0.6526], ["N", 0.9589, 0.7274, 0.836], ["N", 0.5394, 0.7639, 0.9385], ["N", 0.5916, 0.2827, 0.9543], ["N", 0.9443, 0.0986, 0.7399], ["Al", 0.6235, 0.904, 0.9201], ["N", 0.7692, 0.2613, 0.459], ["N", 0.8664, 0.9993, 0.6699], ["Al", 0.8043, 0.7456, 0.8587], ["N", 0.8216, 0.5399, 0.4597], ["N", 0.5702, 0.3462, 0.8312], ["Al", 0.1929, 0.8965, 0.6318], ["N", 0.9693, 0.003, 0.825], ["Al", 0.2814, 0.9099, 0.4654], ["N", 0.356, 0.5095, 0.6041], ["N", 0.7475, 0.8336, 0.5584], ["Al", 0.6466, 0.473, 0.7995], ["N", 0.268, 0.0497, 0.8619], ["N", 0.6817, 0.9692, 0.7429], ["N", 0.419, 0.8405, 0.8204], ["N", 0.1637, 0.1261, 0.9766], ["N", 0.9953, 0.3008, 0.6904], ["N", 0.6387, 0.5844, 0.9768], ["Al", 0.4298, 0.6769, 0.4694], ["N", 0.073, 0.188, 0.5056], ["Al", 0.0126, 0.7988, 0.4721], ["Al", 0.4448, 0.2533, 0.8138], ["N", 0.1891, 0.6853, 0.8902], ["Al", 0.9411, 0.4593, 0.7027], ["N", 0.4832, 0.7778, 0.5101], ["Al", 0.378, 0.0786, 0.744], ["N", 0.1141, 0.9499, 0.4527], ["N", 0.0459, 0.9632, 0.9104], ["Al", 0.0778, 0.5927, 0.9284], ["Al", 0.8307, 0.6826, 0.5445], ["Al", 0.1213, 0.9894, 0.7328], ["Al", 0.4032, 0.3855, 0.635], ["Al", 0.4526, 0.3665, 0.9332], ["Al", 0.1195, 0.2662, 0.5511], ["N", 0.8665, 0.895, 0.9812], ["Al", 0.6689, 0.9938, 0.5517], ["Al", 0.9102, 0.8768, 0.9283], ["N", 0.1232, 0.4478, 0.5396], ["N", 0.4556, 0.5113, 0.9028], ["N", 0.9362, 0.2308, 0.9498], ["Al", 0.1898, 0.3705, 0.7983], ["N", 0.8533, 0.567, 0.5844], ["N", 0.8973, 0.8238, 0.7509], ["Al", 0.4577, 0.4703, 0.8482], ["N", 0.0894, 0.2073, 0.8855], ["N", 0.2317, 0.6991, 0.5669], ["N", 0.8297, 0.4002, 0.9847], ["N", 0.3941, 0.9156, 0.7274], ["Al", 0.0865, 0.0263, 0.5023], ["N", 0.7895, 0.4901, 0.6706], ["Al", 0.9268, 0.1431, 0.7955], ["N", 0.2796, 0.9133, 0.9496], ["Al", 0.0604, 0.2261, 0.7376], ["Al", 0.5608, 0.8974, 0.4772], ["N", 0.0689, 0.6533, 0.4425], ["N", 0.2172, 0.5326, 0.954], ["N", 0.5926, 0.4743, 0.7464], ["N", 0.9518, 0.9336, 0.5167], ["N", 0.8692, 0.5472, 0.745], ["Al", 0.0063, 0.8463, 0.7983], ["N", 0.2884, 0.743, 0.455], ["N", 0.0198, 0.4231, 0.4583], ["N", 0.5355, 0.2543, 0.52], ["Al", 0.8465, 0.9671, 0.7248], ["Al", 0.9589, 0.686, 0.7238], ["Al", 0.3395, 0.0443, 0.5562], ["N", 0.4687, 0.0982, 0.7954], ["Al", 0.3159, 0.6055, 0.9164], ["Al", 0.8399, 0.2441, 0.576], ["Al", 0.4801, 0.3769, 0.7221], ["N", 0.6887, 0.3342, 0.5937], ["N", 0.4503, 0.2072, 0.7135], ["N", 0.3677, 0.2098, 0.9218], ["Al", 0.8272, 0.4913, 0.8726], ["N", 0.9967, 0.4956, 0.8892], ["Al", 0.7676, 0.2976, 0.9451], ["Al", 0.0689, 0.5505, 0.4968], ["N", 0.3083, 0.0033, 0.6126], ["Al", 0.08, 0.6166, 0.849], ["Al", 0.3502, 0.7982, 0.5441]]}, "definitions": "The barrier for holes is the channel's valence edge less the insulator's, and that for electrons is the insulator's conduction edge less the channel's. By our own rule, the glass's valence edge passes over one filled level for every 20 anions, which in oxides usually puts it 0.2 to 0.7 eV under the highest, and with nitrogen can put it further. Its conduction edge passes over up to as many empty levels that are spread over fewer than ten atoms.", "run_times": ["r²SCAN and HSE06 on the channel's crystal in our DFT code (8 atoms): 26 s on 16 vCPUs (Intel Xeon).", "melt, quench and vibrations of the glass with PET-MAD, 6 runs (142 atoms): 3,089 to 3,964 s each on 4 vCPUs (AMD EPYC).", "r²SCAN relaxation of the glass in our DFT code, 6 runs (142 atoms): 77 to 174 s each on 16 vCPUs (AMD EPYC, Intel Xeon).", "levels of the glass in our DFT code, once with HSE06 and twice with dielectric-dependent PBE0, 6 runs (142 atoms): 147 to 551 s each on 16 vCPUs (AMD EPYC, Intel Xeon).", "melt and quench of the insulator on the channel with PET-MAD, 10 runs (265 atoms): 791 to 3,339 s each on 16 vCPUs (AMD EPYC, Intel Xeon).", "r²SCAN relaxation of the stack in our DFT code, 10 runs (265 atoms): 75 to 267 s each on 16 vCPUs (AMD EPYC, Intel Xeon)."]}